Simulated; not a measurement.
{"formula": "Cs2SnI6", "space_group": "Fm-3m", "property": "relaxed structure and ground state", "method": {"name": "vdW-DF3-opt2", "program": "VASP 6.6.1", "in_general": "The crystal is relaxed with density functional theory in VASP, a plane-wave PAW code, using vdW-DF3-opt2, a nonlocal van der Waals functional, with spin. DFT starts from a learned potential's guess (PET-MAD or PET-OMat) where that lies near the starting structure, and from the starting structure too where the guess goes far. A few collinear magnetic orders are tried wherever a moment survives, and the relaxation keeps the starting symmetry unless such an order lowers it. All this is at 0 K, for perfectly ordered crystals, without zero-point energy, spin–orbit coupling or a Hubbard U. VASP gives the energies, forces and stresses, and our own optimiser moves the atoms and the cell, with the stress corrected for the finite cutoff."}, "values": {"volume_Å3_per_atom": 42.86, "density_g_per_cm3": 4.93, "formation_energy_eV_per_atom": -0.94, "band_gap_eV": 0.0, "magnetic_order": "none"}, "structure": {"cell": {"a": 11.555}, "sites": [["Cs", "8c", 0.25, 0.25, 0.25], ["Sn", "4a", 0, 0, 0], ["I", "24e", 0.2504, 0, 0]], "relaxed_in": "vdW-DF3-opt2", "starting_structure": "a measured one from the Crystallography Open Database", "before_relaxation": {"space_group": "Fm-3m", "cell": {"a": 11.628}, "sites": [["Cs", "8c", 0.25, 0.25, 0.25], ["Sn", "4a", 0, 0, 0], ["I", "24e", 0.2454, 0, 0]]}}, "measured": ["Measured at an unlisted temperature: a = 11.628 Å (Stoumpos et al., Inorganic Chemistry, 2013; COD 4335642). The relaxed volume is 1.9% smaller. In the measured cell, the relaxed fractional coordinates put every atom within 0.06 Å of its measured place."], "notes_on_the_results": {"notes": ["Relaxed Cs₂SnI₆: space group Fm-3m, 9 atoms in the primitive cell, 42.86 Å³ per atom, 4.93 g/cm³", "Neighbours: Cs has 12 I at 4.09 Å [CsI₁₂ cuboctahedron]. Sn has 6 I at 2.89 Å [SnI₆ octahedron]. I has 1 Sn at 2.89 Å and 4 Cs at 4.09 Å.", "Formation energy: −0.940 eV per atom, from bcc Cs (space group Im-3m), white Sn (space group I4_1/amd; vdW-DF3-opt2 puts this form 13 meV per atom lower than grey Sn) and solid I₂ (space group Cmce).", "Magnetism: no moments survive from a start with parallel spins.", "Band gap (vdW-DF3-opt2): none, or under 0.05 eV, as the valence and conduction bands touch or nearly do. The density of states at the Fermi level, averaged over about 0.1 eV, is 0.10 per eV per atom."]}, "run_times": {"this_calculation": ["VASP, vdW-DF3-opt2 single point (9 atoms, 16 k-points, spin-polarised, light settings): 43 s on 16 vCPUs (AMD EPYC).", "The learned potential PET-OMat, finite-difference Hessian to precondition DFT's relaxation, 2 runs (9 atoms): 10 to 11 s each on 4 vCPUs (Intel Xeon).", "VASP, vdW-DF3-opt2 relaxation, 2 runs (9 atoms): 2.5 min (5×5×5 k-mesh, 3 steps) and 4.3 min (4×4×4 k-mesh, 5 steps) on 16 vCPUs.", "VASP, vdW-DF3-opt2 single point with band energies (9 atoms, 5×5×5 k-mesh, bands at 93 k-points): 7.0 min on 16 vCPUs (AMD EPYC).", "Together these used 3.9 vCPU-hours."]}}